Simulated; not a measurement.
{"formula": "Sc4Hf2Sn3C3", "space_group": "C2/c", "property": "relaxed structure and formation energy", "method": {"name": "r²SCAN", "program": "dft", "known_error": "On alloys and other crystals with few anions or none in our tests, it missed measured formation enthalpies by 0.05 eV per atom and volumes by 1.5% on average. Its competing phases and elements may have used any of our builds. Put on one zero, their energies agreed within 0.13 meV per atom in nine of ten, but about one magnetic run in fifty ended in another state."}, "notes": ["A learned potential took the relaxation's first steps, and DFT finished it. No distortion of lower symmetry was looked for, except any that an order of spins or orbitals brings, so the crystal may be unstable against one.", "The values with spin–orbit coupling rest on a further run, with no atom moved. All the others leave it out.", "The hull is built from a list of measured and predicted phases of these elements, in the same method. Most of those were relaxed by a learned potential and then loosely by DFT, which in a few left the potential's cell as it was.", "In our tests the cohesive energies of 22 transition metals missed by 0.4 eV per atom on average, and a compound carries its elements' errors in proportion.", "The states at the Fermi level are averaged over about 0.1 eV.", "A label such as Sc1 counts that element's sites, in the structure's order.", "Our list of phases has no other structure of this formula, so none was compared.", "r²SCAN puts grey tin, the reference for Sn, about 0.1 eV per atom too far below white tin, the metal (against the real difference in Mehl et al., arXiv:2010.07168). So a metal's formation energy can be about 0.1 eV too high for each Sn atom, as our fit to measured intermetallics also finds, with a wide scatter. That changes its energy above the hull only where elemental Sn is a competing phase."], "values": {"formation_energy_eV_per_atom": -0.83, "energy_above_hull_meV_per_atom": 30, "cohesive_energy_eV_per_atom": 5.95, "band_gap_eV": 0.0, "states_at_fermi_level_per_eV_per_atom": 0.3, "unenhanced_sommerfeld_coefficient_mJ_per_K2_per_mol_of_atoms": 0.7, "density_g_per_cm3": 7.19, "volume_Å3_per_atom": 17.89, "magnetic_order": "none", "formation_energy_with_spin_orbit_eV_per_atom": -0.83, "band_gap_with_spin_orbit_eV": 0.0, "states_at_fermi_level_with_spin_orbit_per_eV_per_atom": 0.3, "dimensions_of_bonding": 3, "is_polar": false, "nearest_neighbours_Å": {"Hf–C": 2.23, "Sc–C": 2.31, "Sc–Sn": 3.11}, "neighbours": {"Sc1 and Sc2": "3 C at 2.31 to 2.33 Å, 4 Hf at 3.10 to 3.41 Å, 3 Sn at 3.11 to 3.13 Å and 5 Sc at 3.11 to 3.41 Å", "Hf": "3 C (2 at 2.23 and 1 at 2.24 Å), 1 Hf at 3.09 Å, 8 Sc (2 at 3.10, 4 at 3.34 and 2 at 3.41 Å) and 3 Sn (1 at 3.11 and 2 at 3.12 Å)", "Sn1 and Sn2": "4 Sc at 3.11 to 3.13 Å, 2 Hf at 3.11 to 3.12 Å and 6 Sn at 3.27 to 3.41 Å [anticuboctahedron]", "C1": "2 Hf at 2.24 Å and 4 Sc at 2.31 Å [CHf₂Sc₄ octahedron, angles 85 to 95°]", "C2": "2 Hf at 2.23 Å and 4 Sc (2 at 2.31 and 2 at 2.33 Å) [CHf₂Sc₄ octahedron, angles 84 to 97°]"}, "lowest_mixture_of_other_formulas": [{"formula": "Sc4Sn2C", "space_group": "I4/mmm", "share_of_atoms": 0.583, "formation_energy_eV_per_atom": -0.855, "structure_is_from": "Alexandria"}, {"formula": "HfC", "space_group": "Fm-3m", "share_of_atoms": 0.333, "formation_energy_eV_per_atom": -1.086, "structure_is_from": "the Materials Project"}, {"formula": "Sn", "share_of_atoms": 0.083}], "energy_above_that_mixture_meV_per_atom": 30}, "structure": {"cell": {"a": 10.081, "b": 5.823, "c": 15.011, "beta": 103}, "sites": [["Sc", "8f", 0.1113, 0.0786, 0.0842], ["Sc", "8f", 0.2195, 0.0863, 0.4158], ["Hf", "8f", 0.059, 0.4141, 0.9197], ["Sn", "4e", 0, 0.9091, 0.25], ["Sn", "8f", 0.1621, 0.4213, 0.249], ["C", "4c", 0.25, 0.25, 0], ["C", "8f", 0.0799, 0.2604, 0.5]], "relaxed_in": "r²SCAN", "before_relaxation": {"source": "a calculated one from the Open Quantum Materials Database", "space_group": "C2/c", "cell": {"a": 10.089, "b": 5.828, "c": 15.099, "beta": 102.95}, "sites": [["Sc", "8f", 0.1113, 0.0789, 0.0838], ["Sc", "8f", 0.2198, 0.0859, 0.4162], ["Hf", "8f", 0.0589, 0.4144, 0.9199], ["Sn", "4e", 0, 0.91, 0.25], ["Sn", "8f", 0.163, 0.4193, 0.2491], ["C", "4c", 0.25, 0.25, 0], ["C", "8f", 0.0802, 0.2596, 0.5]]}}, "notes_on_the_results": {"notes": ["Through its 3 C, each Sc shares edges with 2 Sc and 1 Hf, and corners with 5 Sc (Sc–C–Sc 92 to 180°) and 4 Hf. Through its 3 C, Hf shares edges with 2 Sc and 1 Hf, and corners with 8 Sc and 1 Hf (Hf–C–Hf 180°). That count leaves out Sn.", "The formation energy is relative to hcp Sc (ferromagnetic in r²SCAN, unlike the real metal; the moments lower that metal by about 40 meV per Sc atom), hcp Hf, grey Sn and graphite.", "No lower state came from starting with parallel spins."]}, "run_times": {"relaxation_and_ground_state": ["The learned potential PET-MAD, first guess at the structure, which DFT may not use (24 atoms): 11 s on 4 vCPUs (AMD EPYC).", "r²SCAN single point (24 atoms, 24 k-points, spin-polarised): 43 s on 4 vCPUs (Intel Xeon).", "r²SCAN single point, 4 runs (24 atoms): from 11 s (72 k-points, spin-polarised, light settings) to 89 s (225 k-points) on 16 vCPUs, summing to 2.5 min.", "r²SCAN relaxation (24 atoms, 90 k-points, 5 steps): 16 s on 16 vCPUs (AMD EPYC).", "r²SCAN single point with band energies (24 atoms, 120 k-points, bands at 164 k-points): 52 s on 16 vCPUs (Intel Xeon).", "r²SCAN single point with density of states (24 atoms, 50 k-points, 400-point k-mesh for the density of states): 67 s on 16 vCPUs (Intel Xeon).", "r²SCAN+SOC single point with density of states (24 atoms, 50 k-points, 400-point k-mesh for the density of states): 1.9 min on 16 vCPUs (Intel Xeon).", "Together these used 1.8 vCPU-hours."]}}